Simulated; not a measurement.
{"formula": "LiGe2N3", "space_group": "Cmc2_1", "property": "Pockels effect", "method": {"name": "r²SCAN perturbation theory for χ⁽²⁾, the Raman tensors, the Born charges and the vibrations at Γ, in a clamped cell at 0 K and at low optical frequency", "program": "The DFT code, with our own scripts for combining those by Veithen, Gonze and Ghosez's formula", "known_error": "In our tests on ten bulk crystals with gaps over 1.5 eV in r²SCAN, a main entry was typically 16% from the measured one and 0.6 to 1.3 times it, but three or four times off against films of AlN and GaN, and other entries were rougher."}, "notes": ["r is in Voigt's notation, with x, y and z along a, b and c. Symmetry gives the entries that aren't listed, and all change sign in the inverted crystal.", "Each largest value is over all polarisations of the light and directions of the field. The field's sense, which isn't given, is the one that makes r positive, and its parts' signs follow that.", "A field E changes the refractive index n by −n³rE/2.", "A direction in square brackets is a lattice vector's.", "The remaining notes are on the crystal's structure and ground state.", "The gap in r²SCAN is typically 20 to 30% too narrow, by our tests."], "values": {"largest_r_pm_per_V": 0.75, "largest_n3r_pm_per_V": 8.16, "largest_n3r_over_the_permittivity_along_the_field_pm_per_V": 0.86, "of_the_largest_r": {"light_polarised": "along [101]", "field": "at θ = 34° from z and φ = 0° from x", "electrons_part_pm_per_V": 0.72, "ions_part_pm_per_V": 0.03, "clamped_permittivity_along_the_field": 9.52, "vibrations_that_give_most": [{"frequency_cm-1": 399, "part_pm_per_V": 0.57, "kinetic_energy": "50% on Li and 44% on N"}, {"frequency_cm-1": 605, "part_pm_per_V": -0.39, "kinetic_energy": "78% on N and 21% on Ge"}, {"frequency_cm-1": 306, "part_pm_per_V": -0.2, "kinetic_energy": "46% on Ge, 36% on N and 18% on Li"}]}, "r_pm_per_V": {"r13": -0.73, "r23": -0.53, "r51": -0.51, "r33": -0.23, "r42": -0.11}, "electrons_parts_pm_per_V": {"r13": -0.77, "r23": -0.32, "r51": -0.78, "r33": 0.75, "r42": -0.31}, "ions_parts_pm_per_V": {"r13": 0.04, "r23": -0.21, "r51": 0.27, "r33": -0.98, "r42": 0.2}, "refractive_indices_for_light_polarised": {"along a": 2.219, "along b": 2.156, "along c": 2.206}}, "structure": {"cell": {"a": 9.542, "b": 5.514, "c": 5.046}, "sites": [["Li", "4a", 0, 0.158, 0], ["Ge", "8b", 0.1635, 0.3332, 0.4952], ["N", "4a", 0, 0.2016, 0.5971], ["N", "8b", 0.1874, 0.3518, 0.1269]], "relaxed_in": "r²SCAN", "starting_structure": "a calculated one from the Materials Project"}, "ground_state": {"method": "r²SCAN", "program": "dft", "energy_above_hull_meV_per_atom": 0, "magnetic_order": "none"}, "notes_on_the_results": {"notes": ["The electrons' response keeps r²SCAN's own gap, which is about 3.5 eV on its k-mesh, though a mesh can miss the band edges. The cell is clamped, as above its acoustic resonances, so the part that a piezoelectric strain adds is left out.", "The product n³r is largest for about the same light and field as r.", "The ratio of n³r to the clamped permittivity along the field is largest for about the same light and field as r."]}, "run_times": {"this_property": ["r²SCAN DFPT Raman tensors and χ⁽²⁾ with their ground state (12 atoms, 3×3×3 k-mesh, 5×5×5 k-mesh for the density and further k-points of its own for the field's response): 64 s on 16 vCPUs (AMD EPYC).", "r²SCAN DFPT Γ-point phonons, permittivity and Born charges with their ground state (12 atoms, 72 k-points, further k-points of its own for the field's response): 22 s on 16 vCPUs (AMD EPYC).", "Together these used 23 vCPU-minutes."]}}